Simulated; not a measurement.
{"formula": "MgBr6", "space_group": "P-1", "property": "spin–orbit splittings at the band edges", "method": {"name": "r²SCAN with spin–orbit coupling", "program": "dft", "known_error": "In our tests on 11 semiconductors with no atom heavier than tellurium, r²SCAN's split-off energies were typically 5% under the measured ones (in Carrier and Wei, arXiv:cond-mat/0403409), while its gaps are usually too narrow, and its spin splittings have had only one test against measurement (Sakano et al., arXiv:1205.3005)."}, "notes": ["The bands, and so the gap, were made self-consistent with spin–orbit coupling, with no atom moved.", "The crystal has an inversion, which with time reversal keeps every level twofold, so no band's spins are split.", "Coordinates of k are in the reciprocal axes of the conventional cell.", "The remaining notes are on the crystal's structure and ground state.", "The gap of a halide in r²SCAN+rVV10 is typically 25 to 35% too narrow, by our tests."], "structure": {"cell": {"a": 3.886, "b": 7.37, "c": 7.807, "alpha": 108.86, "beta": 95.16, "gamma": 97.63}, "sites": [["Mg", "1a", 0, 0, 0], ["Br", "2i", 0.1394, 0.7557, 0.4431], ["Br", "2i", 0.1608, 0.2787, 0.8494], ["Br", "2i", 0.4225, 0.7813, 0.7972]], "relaxed_in": "r²SCAN+rVV10", "starting_structure": "a calculated one from the Open Quantum Materials Database"}, "values": {"r²SCAN_gap_without_the_coupling_eV": 1.66, "r²SCAN_gap_with_the_coupling_eV": 1.57, "valence_top_at": "near k = (−0.19, 0.23, 0.04)", "conduction_bottom_at": "zone-boundary point k = (0.5, −0.5, 0)", "valence_spin_splitting_meV": 0, "valence_spin_splitting_coefficient_α_eV_Å": 0, "conduction_spin_splitting_meV": 0, "conduction_spin_splitting_coefficient_α_eV_Å": 0}, "ground_state": {"method": "r²SCAN+rVV10", "program": "dft", "energy_above_hull_meV_per_atom": 56, "magnetic_order": "none"}, "notes_on_the_results": {"notes": ["Without the coupling, neither edge is a threefold level that lies clear of the other bands, so no split-off energy is given."]}, "run_times": {"this_property": ["r²SCAN single point, 2 runs (7 atoms): 7 s (54 k-points) and 16 s (200 k-points) on 4 vCPUs (Intel Xeon).", "r²SCAN single point with band energies (7 atoms, 54 k-points, bands at 200 k-points): 3 s on 16 vCPUs (AMD EPYC).", "r²SCAN single point with band energies, 3 runs (7 atoms, 54 k-points): from 7 s (bands at 15 k-points) to 10 s (bands at 52 k-points) on 4 vCPUs (Intel Xeon), summing to 25 s.", "r²SCAN+SOC single point with band energies (7 atoms, 54 k-points, with a search for the band edges over many further k-points): 15 s on 16 vCPUs (AMD EPYC).", "Together these used 8.0 vCPU-minutes."]}}